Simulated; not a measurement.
{"formula": "LaSCl", "space_group": "P2_1/c", "property": "electric field gradients and quadrupole couplings", "method": {"name": "r²SCAN+rVV10", "program": "dft", "known_error": "In our tests on 74 crystals, 83 quadrupole couplings of various elements lay typically 10% from the measured ones, and within 25% four times in five, though small ones can be far off."}, "notes": ["The gradients are for atoms at rest. Vzz is the tensor's principal value of largest size. A coupling is the size of eQVzz/h, for the isotope's tabulated quadrupole moment Q (Stone, IAEA, INDC(NDS)-0833, 2021).", "The remaining notes are on the crystal's structure and ground state.", "The gap in r²SCAN+rVV10 is typically 20 to 30% too narrow, by our tests."], "caution": "Some of these results are doubtful; see the notes after them.", "structure": {"cell": {"a": 7.045, "b": 6.966, "c": 7.129, "beta": 101.69}, "sites": [["La", "4e", 0.1923, 0.0402, 0.2919], ["S", "4e", 0.0546, 0.7471, 0.5122], ["Cl", "4e", 0.4493, 0.191, 0.6438]], "relaxed_in": "r²SCAN+rVV10", "starting_structure": "a guess, made by putting other elements into another crystal's structure, and relaxing or resizing it with learned potentials"}, "values": {"sites": {"La": {"Vzz_1e21_V_per_m2": 4.57, "asymmetry": 0.37, "isotope": "139La", "quadrupole_coupling_size_MHz": 22.8, "highest_NQR_line_MHz": 4.81}, "S": {"Vzz_1e21_V_per_m2": 0.59, "asymmetry": 0.27, "isotope": "33S", "quadrupole_coupling_size_MHz": 0.993, "highest_NQR_line_MHz": 0.503}, "Cl": {"Vzz_1e21_V_per_m2": -3.85, "asymmetry": 0.86, "Vzz_axis": "at 83° to its shortest bond (to La)", "isotope": "35Cl", "quadrupole_coupling_size_MHz": 7.61, "highest_NQR_line_MHz": 4.25}}}, "ground_state": {"method": "r²SCAN+rVV10", "program": "dft", "energy_above_hull_meV_per_atom": 11, "magnetic_order": "none"}, "notes_on_the_results": {"notes": ["By Löwdin's projections, Cl's p orbital along the axis of Vzz holds 1.89 electrons, and the two across it 1.79 each on average. These counts move charge from anions to cations, so they compare only between sites with like neighbours, and to about 0.03 electron. In our tests an imbalance of under 0.2 electron followed the gradient poorly.", "Where the asymmetry is near 1, Vzz's sign and axis say little."]}, "run_times": {"this_property": ["r²SCAN+rVV10 single point with electric field gradients (12 atoms, 126 k-points): 9 s on 16 vCPUs (Intel Xeon).", "r²SCAN+rVV10 single point (12 atoms, 126 k-points): 10 s on 16 vCPUs (Intel Xeon).", "Together these used 5.1 vCPU-minutes."]}}